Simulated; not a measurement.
{"formula": "SrGeF6", "space_group": "R-3m", "property": "spin–orbit splittings at the band edges", "method": {"name": "r²SCAN with spin–orbit coupling", "program": "dft", "known_error": "In our tests on 11 semiconductors with no atom heavier than tellurium, r²SCAN's split-off energies were typically 5% under the measured ones (in Carrier and Wei, arXiv:cond-mat/0403409), while its gaps are usually too narrow, and its spin splittings have had only one test against measurement (Sakano et al., arXiv:1205.3005)."}, "notes": ["The bands, and so the gap, were made self-consistent with spin–orbit coupling, with no atom moved.", "The crystal has an inversion, which with time reversal keeps every level twofold, so no band's spins are split.", "The remaining notes are on the crystal's structure and ground state.", "The gap of a halide in r²SCAN is typically 25 to 35% too narrow, by our tests."], "caution": "The crystal's structure or ground state is in some doubt; see the notes after the results.", "structure": {"cell": {"a": 7.107, "c": 6.81}, "sites": [["Sr", "3a", 0, 0, 0], ["Ge", "3b", 0, 0, 0.5], ["F", "18h", 0.1166, 0.8834, 0.6594]], "relaxed_in": "r²SCAN", "starting_structure": "a calculated one from the Open Quantum Materials Database"}, "values": {"r²SCAN_gap_without_the_coupling_eV": 6.84, "r²SCAN_gap_with_the_coupling_eV": 6.85, "valence_top_at": "Γ", "conduction_bottom_at": "Γ", "valence_spin_splitting_meV": 0, "valence_spin_splitting_coefficient_α_eV_Å": 0, "conduction_spin_splitting_meV": 0, "conduction_spin_splitting_coefficient_α_eV_Å": 0}, "ground_state": {"method": "r²SCAN", "program": "dft", "energy_above_hull_meV_per_atom": 0, "magnetic_order": "none"}, "notes_on_the_results": {"notes": ["Without the coupling, neither edge is a threefold level that lies clear of the other bands, so no split-off energy is given.", "The remaining notes are on the crystal's structure and ground state.", "Learned potentials relaxed some other structures of this formula and put them higher, and DFT didn't calculate them, so one may still be lower."]}, "run_times": {"this_property": ["r²SCAN+SOC single point with band energies (8 atoms, 100 k-points, with a search for the band edges over many further k-points): 9 s on 16 vCPUs (Intel Xeon)."]}}